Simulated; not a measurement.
{"formula": "Np3Se5", "space_group": "Pnma", "property": "magnetic ground state among collinear orders", "method": {"name": "r²SCAN", "program": "dft", "known_error": "On compounds of Ce, Yb and the actinides in our tests, it told rightly whether a magnet has a net moment or is an antiferromagnet in 29 of 41, and gave moments to 30 of 43 that have no magnetic order."}, "notes": ["The moments are spins alone, and a site's is that within a sphere whose radius is about 0.4 of its atom's shortest bond.", "A label such as Np1 counts that element's sites, in the structure's order.", "The values with spin–orbit coupling rest on a further run, with no atom moved and the spins started along c. All the others leave it out. A small change in an actinide's spin doesn't show that the coupling matters little.", "A partly filled 5f shell has several states in r²SCAN, and a calculation can end in one that is up to 0.1 eV per atom above the lowest, with another gap and another ranking of the magnetic orders.", "The moments on neptunium are the spins alone, without the orbital moment, which opposes the spin and is usually as large or larger. The real moments on neptunium, and their order, may be quite different, or they may vanish.", "r²SCAN puts the filled 5f levels of neptunium too high and the empty ones too low, so the real gap may be much wider than r²SCAN's.", "The ground state's band edges weren't searched for again with spin–orbit coupling, so its gap with that may be too wide. The ground state's two gaps alone don't show whether spin–orbit coupling has inverted the bands.", "With spin–orbit coupling a gap in r²SCAN is usually too narrow, unless the bands are inverted, so it needn't be nearer the real one than the gap without."], "caution": "Some of these results are doubtful; see the notes after them.", "values": {"magnetic_order": "ferromagnetic", "kind_of_order_is_decided_in_this_method": true, "net_moment_μB_per_formula_unit": 11.0, "magnetisation_T": 0.62, "site_moments_μB": {"Np1": 3.11, "Np2": 3.75, "Se1": -0.07, "Se2": -0.09, "Se3": -0.08, "Se4": -0.09}, "with_spin_orbit": {"sizes_of_spin_moments_μB": {"Np": {"from": 2.96, "to": 3.61}}, "net_spin_moment_μB_per_formula_unit": 10.63}, "without_it_on_the_same_k_points": {"sizes_of_spin_moments_μB": {"Np": {"from": 3.11, "to": 3.75}}, "net_spin_moment_μB_per_formula_unit": 11.0}, "list_of_orders": [{"order": "parallel spins", "energy_meV_per_magnetic_atom": 0}, {"order": "spins opposed in none of the Np1–Np1 pairs at 4.32 Å, half of the Np2–Np2 pairs at 4.33 Å, half of the Np1–Np2 pairs at 5.53 Å, half of the Np2–Np2 pairs at 6.04 Å and all at 6.10 Å", "energy_meV_per_magnetic_atom": 8.2}, {"order": "spins opposed in none of the Np1–Np1 pairs at 4.32 Å, all of the Np2–Np2 pairs at 4.33 Å, all of the Np1–Np2 pairs at 5.53 Å, all of the Np2–Np2 pairs at 6.04 Å and none at 6.10 Å", "energy_meV_per_magnetic_atom": 11.9}, {"order": "spins opposed in all of the Np1–Np1 pairs at 4.32 Å, all of the Np2–Np2 pairs at 4.33 Å, all of the Np1–Np2 pairs at 5.53 Å, all of the Np2–Np2 pairs at 6.04 Å and all at 6.10 Å", "energy_meV_per_magnetic_atom": 17.8}]}, "structure": {"cell": {"a": 12.426, "b": 8.423, "c": 7.857}, "sites": [["Np", "4c", 0.0048, 0.25, 0.0617], ["Np", "8d", 0.1768, 0.4982, 0.5221], ["Se", "4c", 0.0009, 0.25, 0.4564], ["Se", "4c", 0.1868, 0.25, 0.8331], ["Se", "4c", 0.2874, 0.25, 0.3068], ["Se", "8d", 0.0971, 0.5388, 0.1671]], "relaxed_in": "r²SCAN", "starting_structure": "a measured one from the Crystallography Open Database"}, "measured": ["The measured magnetic order is antiferromagnetic, down to 5 K, by magnetic susceptibility, on crushed single crystals (Jin et al., Inorganic Chemistry, 2011).", "A real order can be non-collinear, or repeat over a longer distance than any of the few arrangements that are calculated."], "ground_state": {"method": "r²SCAN", "program": "dft", "energy_above_hull_meV_per_atom": 0}, "notes_on_the_results": {"notes": ["By their coarse meshes of k-points, the list's energies can be several meV off.", "The pairs that Se bridges at over 140° are Np–Se–Np at 5.53 to 6.10 Å (145 to 167°).", "This is the lowest state found from 13 collinear starts. The list's distances and energies, per Np, are from rougher runs with fewer k-points, on the structure relaxed from parallel spins. With the full k-points, and relaxed only where that promised a gain, the best other state lies 8.2 meV per Np higher. The list leaves out further states, from +12.8 up."]}}